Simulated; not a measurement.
{"formula": "Rb2Ce2PuS6", "space_group": "C2/m", "property": "plasma frequency and Fermi velocity", "method": {"name": "r²SCAN+rVV10", "program": "The DFT code and BoltzTraP2 26.3.1", "known_error": "In our tests on 28 metals, its plasma frequencies missed the measured ones by 13% in the median and were mostly too high, most of all in the magnets Fe and FeSn, at 1.7 and 2.6 times the measured."}, "notes": ["BoltzTraP2 interpolated the bands from 504 irreducible k-points. The sums over the Fermi surface are at 300 K, without spin–orbit coupling. The plasma frequency is Drude's, unscreened. All electrons are taken to have one mean free path λ, which isn't calculated. Correlations that make electrons heavier are left out.", "In reality an actinide's 5f bands are much changed by spin–orbit coupling and by correlation, which are left out, so these figures are only a rough guide wherever those bands reach the Fermi level.", "These are the figures of the magnetic order that is given, and can change much with that order.", "Where Ce's 4f states lie at the Fermi level, their correlation can make the real velocity and plasma frequency far lower.", "The remaining notes are on the crystal's structure and ground state.", "One compound that might be among its lowest competing phases, CePu₂S₅ (structure by analogy, space group Pna2_1, with 32 atoms in its primitive cell), went uncalculated, so the energy above the hull may be too low.", "r²SCAN leaves the 4f electron of trivalent Ce at the Fermi level, which can make an insulator a metal. A partly filled 4f shell has several states in r²SCAN, and a calculation can end in one that is up to 0.1 eV per atom above the lowest.", "A partly filled 5f shell has several states in r²SCAN, and a calculation can end in one that is up to 0.1 eV per atom above the lowest, with another gap and another ranking of the magnetic orders.", "r²SCAN+rVV10 can give a metal moments that are too large, or that the real one lacks, and can choose the wrong order."], "caution": "Some of these results are doubtful; see the notes after them.", "structure": {"cell": {"a": 7.15, "b": 12.422, "c": 8.042, "beta": 107.28}, "sites": [["Rb", "4g", 0, 0.1668, 0], ["Ce", "4h", 0, 0.3341, 0.5], ["Pu", "2c", 0, 0, 0.5], ["S", "4i", 0.2664, 0, 0.3104], ["S", "8j", 0.2275, 0.1678, 0.6893]], "relaxed_in": "r²SCAN+rVV10", "starting_structure": "a calculated one from the Alexandria database"}, "values": {"plasma_frequency_eV": 0.2, "rms_fermi_velocity_1e5_m_per_s": 0.17, "resistivity_times_mean_free_path_1e-16_ohm_m2": 241, "lowest_plasma_frequency_eV": 0.02, "highest_plasma_frequency_eV": 0.32, "resistivity_times_mean_free_path_along_best_axis_1e-16_ohm_m2": 108, "resistivity_times_mean_free_path_along_worst_axis_1e-16_ohm_m2": null, "spin_polarisation_of_current_percent": 100}, "ground_state": {"method": "r²SCAN+rVV10", "program": "dft", "energy_above_hull_meV_per_atom": 23, "magnetic_order": "ferromagnetic", "kind_of_order_is_decided_in_this_method": false}, "notes_on_the_results": {"notes": ["The plasma frequency is 0.32 eV along a, 0.15 along b and 0.02 normal to the ab plane, with a root mean square of 0.20.", "The resistivity times λ is 108 × 10⁻¹⁶ Ω m² along a, 318 along b and 12000 normal to the ab plane, with a harmonic mean of 241. A product of over 999 isn't given as a value, since it is only rough, and the k-mesh's noise can make it far too low.", "The mean plasma frequency is 0.20 eV for the majority spin and 0.00 eV for the minority spin, which add in squares. In these sums the two spins have 1.72 and 0.00 states per eV and atom. With one relaxation time, the current's spin polarisation is 100%, in favour of the majority spin.", "A plasma frequency under 0.2 eV may be mostly the k-mesh's noise.", "The remaining notes are on the crystal's structure and ground state.", "The ground state's moments on plutonium are the spins alone, without the orbital moments that spin–orbit coupling brings. The real moments on plutonium, and their order, may be quite different, or they may vanish.", "The magnetic order is undecided, since the lowest states are too close to rank with confidence.", "The ground state's Fermi level lies less than 0.1 eV below a gap of about 0.5 eV, with 1 hole between them for every 11 atoms. r²SCAN puts the filled 5f levels of plutonium too high and the empty ones too low, which can close a gap, and then makes its magnetic order unreliable."]}, "run_times": {"this_property": ["r²SCAN+rVV10 single point with band energies, 5 runs (11 atoms, 288 k-points, spin-polarised): from 8.5 min (bands at 72 k-points) to 11 min (bands at 504 k-points) on 16 vCPUs (Intel Xeon), summing to 51 min.", "BoltzTraP2, band interpolation and Boltzmann transport, 3 runs (11 atoms, 3 bands): from 2 s (72 irreducible k-points) to 3 s (504 irreducible k-points) on 4 vCPUs (AMD EPYC), summing to 8 s.", "Together these used 14 vCPU-hours."]}}